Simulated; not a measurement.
{"formula": "Fe3Co4", "space_group": "I4/mmm", "property": "phonon-limited electrical resistivity", "method": {"name": "Harmonic phonons and their coupling to each spin's electrons by linear response in PBEsol, without spin–orbit coupling, and then the Boltzmann equation with the spins held in the ground state's order, whose result our own script scales to the converged plasma energies", "program": "dft", "known_error": "It leaves out magnons and disorder of the spins, and in our tests it gave 0.24 to 0.79 times the measured resistivities of seven magnets that are ordered at 300 K, and Fe's current a polarisation of 21%, against 77% measured in a film (arXiv:2412.20531)."}, "notes": ["Its metals are perfectly ordered here, and a real alloy of them may not be. The resistivity is the ordered model's. Scattering by disorder is left out, and can far outweigh the phonons', so the disordered alloy's may be many times higher.", "The mesh of phonons stands for a supercell 14 Å wide.", "The resistivity that is given without an axis is the inverse of the conductivity's mean over directions, any mean free path is a mean too, and each plasma energy a root mean square.", "The current is shared between the spins by Ziman's formula, as if only phonons scattered, and no collision flipped a spin.", "Magnons and disorder of the spins are left out. They add to the resistivity and mix the two spins' currents, the more so the nearer the ordering temperature is, which isn't calculated here.", "A magnet's phonons are interpolated plainly, with no correction from the mesh for the Fermi surface, which can put λ a fifth or more off.", "These numbers are for spins that are held in order, which can itself make directions differ. If the real crystal orders only below 300 K, or not at all, then at 300 K its current isn't polarised, and any disordered moments may scatter more than the phonons do.", "It's in PBEsol since we don't run r²SCAN's linear response on magnets.", "The remaining notes are on the crystal's structure and ground state.", "r²SCAN can give a metal moments that are too large, or that the real one lacks, and can choose the wrong order."], "caution": "Some of these results are doubtful; see the notes after them.", "values": {"resistivity_300K_microohm_cm": 2.4, "resistivity_by_axis_300K_microohm_cm": {"a": 2.4, "c": 2.3}, "current_weighted_mean_free_path_300K_nm": 63, "currents_spin_polarisation_towards_the_majority_percent": 96, "largest_size_of_that_polarisation_along_any_direction_percent": 98, "carriers_by_spin": {"majority": {"plasma_energy_eV": 5.5, "states_at_fermi_level_per_eV_per_atom": 0.15, "electron_phonon_coupling_lambda": 0.074, "transport_electron_phonon_coupling": 0.07}, "minority": {"plasma_energy_eV": 2.1, "states_at_fermi_level_per_eV_per_atom": 0.42, "electron_phonon_coupling_lambda": 0.44, "transport_electron_phonon_coupling": 0.5}}}, "structure": {"cell": {"a": 2.829, "c": 19.811}, "sites": [["Fe", "2a", 0, 0, 0], ["Fe", "4e", 0, 0, 0.1439], ["Co", "4e", 0, 0, 0.2865], ["Co", "4e", 0, 0, 0.4288]], "relaxed_in": "r²SCAN", "starting_structure": "a calculated one from the Alexandria database"}, "ground_state": {"method": "r²SCAN", "program": "dft", "energy_above_hull_meV_per_atom": 0, "magnetic_order": "ferromagnetic"}, "notes_on_the_results": {"notes": ["The values aren't for the structure given, but for the one to which it relaxes again in PBEsol, where its volume is 3.7% smaller. The moments within its atoms' spheres are 11% below the ground state's, and its net moment is 14.76 μB per formula unit, against the ground state's 15.99.", "Any mean free path isn't scaled to the converged plasma energies, and its convergence wasn't checked. With an eighth of the points on the mesh for the Fermi surface, the resistivity differs by up to 6%. For any spin that carries much of the current, the full mesh's density of states is within 3% of the converged one. The phonons' own mesh wasn't refined. The phonons were calculated directly at none of the wavevectors that would double the primitive cell, so an instability there could be missed."]}, "run_times": {"this_property": ["PBEsol single point, 2 runs (7 atoms, spin-polarised): 13 s (128 k-points) and 33 s (1,323 k-points) on 4 vCPUs (Intel Xeon).", "PBEsol relaxation (7 atoms, 484 k-points, spin-polarised, 6 steps): 23 s on 4 vCPUs (Intel Xeon).", "PBEsol DFPT electron–phonon coupling with its ground state and Boltzmann resistivity (7 atoms, 200 k-points, 25-point q-mesh, 5,400-point fine k- and q-mesh, spin-polarised): 2.3 h on 60 vCPUs (Intel Xeon).", "Together these used 139 vCPU-hours."]}}